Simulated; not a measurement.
{"formula": "ThC", "space_group": "Fm-3m", "property": "relaxed structure and ground state", "method": {"name": "BEEF-vdW", "program": "VASP 6.6.1", "in_general": "The crystal is relaxed with density functional theory in VASP, a plane-wave PAW code, using BEEF-vdW, a nonlocal van der Waals functional that was trained on molecules, solids and surfaces, with spin. DFT starts from a learned potential's guess (PET-MAD or PET-OMat) where that lies near the starting structure, and from the starting structure too where the guess goes far. A few collinear magnetic orders are tried wherever a moment survives, and the relaxation keeps the starting symmetry unless such an order lowers it. All this is at 0 K, for perfectly ordered crystals, without zero-point energy, spin–orbit coupling or a Hubbard U. VASP gives the energies, forces and stresses, and our own optimiser moves the atoms and the cell, with the stress corrected for the finite cutoff."}, "notes": ["Thorium has no stable isotope, so this crystal is radioactive."], "structure": {"cell": {"a": 5.359}, "sites": [["Th", "4a", 0, 0, 0], ["C", "4b", 0.5, 0.5, 0.5]], "relaxed_in": "BEEF-vdW", "starting_structure": "a calculated one from the Materials Project", "before_relaxation": {"space_group": "Fm-3m", "cell": {"a": 5.363}, "sites": [["Th", "4a", 0, 0, 0], ["C", "4b", 0.5, 0.5, 0.5]]}}, "values": {"volume_Å3_per_atom": 19.24, "density_g_per_cm3": 10.53, "formation_energy_eV_per_atom": -0.318, "band_gap_eV": 0.0, "magnetic_order": "none"}, "notes_on_the_results": {"notes": ["Relaxed ThC: space group Fm-3m, 2 atoms in the primitive cell, 19.24 Å³ per atom, 10.53 g/cm³", "Neighbours: Th has 6 C at 2.68 Å and 12 Th at 3.79 Å [ThC₆ octahedron]. C has 6 Th at 2.68 Å.", "Formation energy: −0.318 eV per atom, from fcc Th (space group Fm-3m) and graphite (space group P6_3/mmc).", "Magnetism: no moments. No lower state came from starting with parallel spins.", "Band gap (BEEF-vdW): none, so it is a metal. The density of states at the Fermi level, averaged over about 0.1 eV, is 0.48 per eV per atom."]}, "run_times": {"this_calculation": ["VASP, BEEF-vdW single point, 3 runs (2 atoms, light settings): from 13 s (5×5×5 k-mesh, spin-polarised) to 22 s (1,024 k-points, spin-polarised) on 16 vCPUs, summing to 51 s.", "The learned potential PET-OMat, finite-difference Hessian to precondition DFT's relaxation, 2 runs (2 atoms): 9 s each on 4 vCPUs (AMD EPYC).", "VASP, BEEF-vdW relaxation, 2 runs (2 atoms, 3 steps): 35 s (11×11×11 k-mesh) and 55 s (14×14×14 k-mesh) on 16 vCPUs (AMD EPYC).", "VASP, BEEF-vdW single point with band energies (2 atoms, 11×11×11 k-mesh, bands at 108 k-points): 26 s on 16 vCPUs (AMD EPYC).", "Together these used 46 vCPU-minutes."]}}